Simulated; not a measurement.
{"formula": "Zr2CoIr3Si4", "space_group": "P-4m2", "property": "Bader charges", "method": {"name": "r²SCAN, with Bader's analysis of the density", "program": "our DFT code", "known_error": "In our tests on over 100 crystals, our DFT code's and VASP's mean charges of an element differed by 0.01 e in the median, and by about 0.3 e at most, in perchlorates, where our DFT code's match a calculation with all the electrons."}, "notes": ["Sites are numbered by element in the order of the structure's list, and are given only where an element's atoms differ by 0.05 e or more.", "A Bader charge is not an oxidation state: in a salt it's usually smaller, and in an alloy it also counts how the atoms share the space.", "Our own script averages the atoms' charges, and gives any maximum of the density on a bond between two like atoms of a non-metal or metalloid to those atoms.", "Electrons between the atoms, as in an electride, count as an atom's unless the density has a maximum there.", "The values leave out spin–orbit coupling.", "The remaining notes are on the crystal's structure and ground state.", "r²SCAN puts the magnetic metals Cr, Fe and Co too low in energy beside many of their compounds, so one that has been made can seem unstable, most of all where that element is among its competing phases."], "values": {"mean_charges_e": {"Zr": 1.78, "Co": -0.36, "Ir": -2.64, "Si": 1.18}, "charges_of_unlike_sites_e": {"Ir1": -2.25, "Ir2": -2.84, "Si1": 1.52, "Si2": 1.54, "Si3": 0.83}, "mean_basin_volumes_Å3": {"Zr": 13.8, "Co": 12.5, "Ir": 24.4, "Si": 9.8}}, "structure": {"cell": {"a": 3.882, "c": 10.109}, "sites": [["Zr", "2g", 0, 0.5, 0.2286], ["Co", "1a", 0, 0, 0], ["Ir", "1b", 0.5, 0.5, 0], ["Ir", "2g", 0, 0.5, 0.637], ["Si", "1c", 0.5, 0.5, 0.5], ["Si", "1d", 0, 0, 0.5], ["Si", "2g", 0, 0.5, 0.8685]], "relaxed_in": "r²SCAN", "starting_structure": "a calculated one from the Alexandria database"}, "ground_state": {"method": "r²SCAN", "program": "our DFT code", "energy_above_hull_meV_per_atom": 54, "magnetic_order": "none"}, "run_times": {"this_property": ["Our DFT code, r²SCAN single point with Bader charges (10 atoms, 588 k-points): 57 s on 4 vCPUs (AMD EPYC)."]}}